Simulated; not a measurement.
{"formula": "Cs2RbIrO6", "space_group": "Fm-3m", "property": "effective masses", "method": {"name": "r²SCAN without spin–orbit coupling or phonons, as the bare bands' conductivity masses, averaged over each edge's carriers at 300 K", "program": "The DFT code and BoltzTraP2 26.3.1"}, "notes": ["The distance to the next band is the least at one k-point, among the states within 0.1 eV of the edge.", "Spin–orbit coupling on its heavy atoms can change the masses markedly."], "caution": "Some of these results are doubtful; see the notes after them.", "values": {"electron_mass_mₑ": 1.5, "electron_density_of_states_mass_mₑ": 2.8, "effective_density_of_conduction_states_at_300_K_per_cm3": 1.2e+20, "conduction_bottom_at": "X", "distance_to_the_next_conduction_band_eV": 0.31, "hole_mass_mₑ": 9.5, "hole_density_of_states_mass_mₑ": 23, "effective_density_of_valence_states_at_300_K_per_cm3": 2.8e+21, "valence_top_at": "Γ", "distance_to_the_next_valence_band_eV": 0.0}, "structure": {"cell": {"a": 9.173}, "sites": [["Cs", "8c", 0.25, 0.25, 0.25], ["Rb", "4a", 0, 0, 0], ["Ir", "4b", 0.5, 0.5, 0.5], ["O", "24e", 0.2997, 0, 0]], "relaxed_in": "r²SCAN", "starting_structure": "a calculated one from the Open Quantum Materials Database"}, "ground_state": {"method": "r²SCAN", "program": "dft", "energy_above_hull_meV_per_atom": 66, "magnetic_order": "none"}, "notes_on_the_results": {"notes": ["Three bands meet at the valence top, to within 5 meV.", "The gap of these bands, 0.75 eV, is well under HSE06's with spin–orbit coupling, 1.49, so their edges may be other states than the real ones, or have other shapes.", "The remaining notes are on the crystal's structure and ground state.", "In our tests on compounds of Rh, Ir, Pd, Pt or Au with oxygen or a halogen, so narrow a gap in r²SCAN was typically 45 to 65% narrower than HSE06's, which may itself be too wide."], "on_the_method": {"known_error": "We have no test on bands as narrow as its holes', whose masses depend strongly on the functional, and whose real carriers often hop as small polarons."}}, "run_times": {"this_property": ["r²SCAN single point with band energies, 3 runs (10 atoms, 5×5×5 k-mesh): from 8 s (bands at 20 k-points) to 25 s (bands at 112 k-points) on 4 vCPUs (Intel Xeon), summing to 45 s.", "r²SCAN single point with band energies, 2 runs (10 atoms, 5×5×5 k-mesh, bands at 320 k-points): 6 to 13 s each on 16 vCPUs.", "BoltzTraP2, band interpolation and Boltzmann transport (10 atoms, 6 bands, 145 irreducible k-points): 6 s on 4 vCPUs (AMD EPYC).", "Together these used 8.5 vCPU-minutes."]}}